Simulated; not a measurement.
{"formula": "Ba2SmInTe5", "space_group": "Cmc2_1", "property": "the band gap in the modified Becke–Johnson potential, a semilocal stand-in for a hybrid", "method": {"name": "the mBJ potential, starting from the crystal as relaxed in r²SCAN+rVV10", "program": "VASP 6.6.1", "run_in": "mBJ", "in_general": "Tran and Blaha's potential (2009) is made for gaps. It is self-consistent on the ground state's structure and magnetic order, without spin–orbit coupling. In our tests against measured gaps, it erred by 0.2 eV without bias for 29 common s–p semiconductors, where r²SCAN was 0.55 too low. mBJ averaged 0.7 too low for wide-gap insulators, 0.4 for empty d shells and 1.3 for copper(I). Open d shells can be far off. VASP gives the potential and its levels, and our own scripts find the band edges.", "caveats": ["The authors of mBJ fitted its two parameters to the measured band gaps of 23 solids, and this crystal may have been among them.", "Our PAW files hold the 4f electrons of Sm in the core, as those of a trivalent ion, so its 4f moments and levels are left out unless a method treats that shell by name."]}, "values": {"band_gap_in_mBJ_in_eV": 1.18, "excess_of_the_least_direct_gap_over_the_band_gap_in_mBJ_in_eV": 0}, "structure": {"cell": {"a": 4.571, "b": 20.313, "c": 14.19}, "sites": [["Ba", "4a", 0, 0.1186, 0], ["Ba", "4a", 0, 0.1292, 0.3657], ["Sm", "4a", 0, 0.2091, 0.6646], ["In", "4a", 0, 0.4437, 0.2482], ["Te", "4a", 0, 0.0474, 0.6315], ["Te", "4a", 0, 0.2923, 0.018], ["Te", "4a", 0, 0.3107, 0.3204], ["Te", "4a", 0, 0.358, 0.6808], ["Te", "4a", 0, 0.4959, 0.9205]], "relaxed_in": "r²SCAN+rVV10", "starting_structure": "a measured one from the Crystallography Open Database"}, "notes_on_the_results": {"notes": ["Band gap in mBJ, by VASP, on the structure that r²SCAN+rVV10 gave: 1.18 eV, direct, at Γ.", "The potential's strength c, which follows from the cell's mean of |∇ρ|/ρ, is 1.20. Becke and Johnson's own potential has c = 1.", "Band gap in r²SCAN+rVV10 itself, by our DFT code in the ground state: 1.01 eV, direct, at Γ."]}, "run_times": {"this_calculation": ["VASP, mBJ ground state and band-edge search (18 atoms, 20 k-points): 11 min on 16 vCPUs (AMD EPYC)."]}}